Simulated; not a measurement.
{"formula": "Zn2TeSe", "space_group": "Cm", "property": "Pockels effect", "method": {"name": "r²SCAN perturbation theory for χ⁽²⁾, the Raman tensors and the Born charges, and r²SCAN+rVV10 finite displacements for the vibrations at Γ, in a clamped cell at 0 K and at low optical frequency", "program": "The DFT code, with our own scripts for combining those by Veithen, Gonze and Ghosez's formula", "known_error": "In our tests on ten bulk crystals with gaps over 1.5 eV in r²SCAN, a main entry was typically 16% from the measured one and 0.6 to 1.3 times it, but three or four times off against films of AlN and GaN, and other entries were rougher."}, "notes": ["r is in Voigt's notation, with x along a, y along b and z normal to both. Symmetry gives the entries that aren't listed, and all change sign in the inverted crystal.", "Each largest value is over all polarisations of the light and directions of the field. The field's sense, which isn't given, is the one that makes r positive, and its parts' signs follow that.", "A field E changes the refractive index n by −n³rE/2.", "The electrons' and the ions' parts are given for the six largest entries only.", "The values leave out spin–orbit coupling.", "The remaining notes are on the crystal's structure and ground state.", "The gap in r²SCAN+rVV10 is typically 20 to 30% too narrow, by our tests.", "With spin–orbit coupling a gap in r²SCAN+rVV10 is usually too narrow, so it needn't be nearer the real one than the gap without."], "structure": {"cell": {"a": 13.736, "b": 4.154, "c": 7.17, "beta": 100.22}, "sites": [["Zn", "2a", 0, 0, 0], ["Zn", "2a", 0.2363, 0, 0.7482], ["Zn", "2a", 0.4827, 0, 0.4668], ["Zn", "2a", 0.7463, 0, 0.2215], ["Te", "2a", 0.4301, 0, 0.8009], ["Te", "2a", 0.6761, 0, 0.54], ["Se", "2a", 0.1819, 0, 0.0543], ["Se", "2a", 0.9276, 0, 0.2906]], "relaxed_in": "r²SCAN+rVV10", "starting_structure": "a calculated one from the Alexandria database"}, "values": {"largest_r_pm_per_V": 3.41, "largest_n3r_pm_per_V": 66.0, "largest_n3r_over_the_permittivity_along_the_field_pm_per_V": 6.62, "of_the_largest_r": {"light_polarised": "at θ = 79° from z and φ = 0° from x", "field": "at θ = 82° from z and φ = 0° from x", "electrons_part_pm_per_V": 3.31, "ions_part_pm_per_V": 0.1, "clamped_permittivity_along_the_field": 9.96, "vibrations_that_give_most": [{"frequency_cm-1": 212, "part_pm_per_V": 0.25, "kinetic_energy": "53% on Se and 43% on Zn"}, {"frequency_cm-1": 191, "part_pm_per_V": -0.16, "kinetic_energy": "75% on Zn and 22% on Te"}, {"frequency_cm-1": 209, "part_pm_per_V": -0.09, "kinetic_energy": "56% on Zn and 42% on Se"}]}, "r_pm_per_V": {"r11": -3.09, "r23": 2.56, "r42": 2.54, "r53": 1.8, "r31": 1.8, "r33": -1.35, "r51": -1.24, "r21": 1.18, "r62": 1.18, "r13": -1.15}, "electrons_parts_pm_per_V": {"r11": -2.99, "r23": 2.38, "r42": 2.39, "r53": 1.7, "r31": 1.71, "r33": -1.36}, "ions_parts_pm_per_V": {"r11": -0.09, "r23": 0.18, "r42": 0.15, "r53": 0.1, "r31": 0.09, "r33": 0.01}, "refractive_indices_for_light_polarised": {"at θ = 4° from z and φ = 0° from x": 2.678, "along b": 2.684, "at θ = 86° from z and φ = 180° from x": 2.685}}, "ground_state": {"method": "r²SCAN+rVV10", "program": "dft", "energy_above_hull_meV_per_atom": 18, "magnetic_order": "none"}, "notes_on_the_results": {"notes": ["The electrons' response keeps r²SCAN's own gap, which is about 1.6 eV on its k-mesh, though a mesh can miss the band edges. The cell is clamped, as above its acoustic resonances, so the part that a piezoelectric strain adds is left out.", "The product n³r is largest for about the same light and field as r.", "The ratio of n³r to the clamped permittivity along the field is largest for about the same light and field as r."]}, "run_times": {"this_property": ["r²SCAN DFPT Raman tensors and χ⁽²⁾ with their ground state (8 atoms, 144 k-points, 1,352-point k-mesh for the density and further k-points of its own for the field's response): 10 min on 16 vCPUs (AMD EPYC).", "r²SCAN+rVV10 finite-difference Γ-point phonons with their ground state (8 atoms, 80 k-points): 89 s on 16 vCPUs (AMD EPYC).", "r²SCAN DFPT permittivity and Born charges with their ground state (8 atoms, 80 k-points, 480-point k-mesh for the density and further k-points of its own for the field's response): 91 s on 16 vCPUs (AMD EPYC).", "Together these used 3.6 vCPU-hours."]}}